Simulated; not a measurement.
{"formula": "Li2BiIrO6", "space_group": "R3", "property": "Bader charges", "method": {"name": "r²SCAN, with Bader's analysis of the density", "program": "our DFT code", "known_error": "In our tests on over 100 crystals, our DFT code's and VASP's mean charges of an element differed by 0.01 e in the median, and by about 0.3 e at most, in perchlorates, where our DFT code's match a calculation with all the electrons."}, "notes": ["Sites are numbered by element in the order of the structure's list, and are given only where an element's atoms differ by 0.05 e or more.", "A Bader charge is not an oxidation state: in a salt it's usually smaller, and in an alloy it also counts how the atoms share the space.", "Our own script averages the atoms' charges, and gives any maximum of the density on a bond between two like atoms of a non-metal or metalloid to those atoms.", "The values leave out spin–orbit coupling.", "The remaining notes are on the crystal's structure and ground state.", "The magnetic orders were compared without spin–orbit coupling, which is strong on Ir, and can change which is lowest.", "r²SCAN can choose the wrong magnetic order, or give one to a crystal that really has none."], "caution": "The crystal's structure or ground state is in some doubt; see the notes after the results.", "structure": {"cell": {"a": 5.206, "c": 13.912}, "sites": [["Li", "3a", 0, 0, 0], ["Li", "3a", 0, 0, 0.498], ["Bi", "3a", 0, 0, 0.2147], ["Ir", "3a", 0, 0, 0.7057], ["O", "9b", 0.0183, 0.3244, 0.7753], ["O", "9b", 0.0165, 0.7185, 0.616]], "relaxed_in": "r²SCAN", "starting_structure": "a calculated one from the Alexandria database"}, "values": {"mean_charges_e": {"Li": 0.9, "Bi": 2.33, "Ir": 2.24, "O": -1.06}, "charges_of_unlike_sites_e": {"O1": -1.04, "O2": -1.09}, "mean_basin_volumes_Å3": {"Li": 2.9, "Bi": 14.6, "Ir": 10.9, "O": 12.9}}, "ground_state": {"method": "r²SCAN", "program": "our DFT code", "energy_above_hull_meV_per_atom": 43, "magnetic_order": "ferromagnetic"}, "notes_on_the_results": {"notes": ["The remaining notes are on the crystal's structure and ground state.", "Without a U, the gap in r²SCAN of a compound with moments on an open d shell can be several times too narrow."]}, "run_times": {"this_property": ["Our DFT code, r²SCAN single point with Bader charges (10 atoms, 7×7×7 k-mesh, spin-polarised): 54 s on 4 vCPUs (Intel Xeon)."]}}